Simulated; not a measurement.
{"formula": "IrSbAs", "space_group": "P2_1/c", "property": "point defect", "of": {"defect": "interstitial H"}, "method": {"name": "r²SCAN supercell at one k-point, searched from several starting structures in PBEsol, corrected for its size, and set against HSE06's band edges", "program": "VASP 6.6.1, with our DFT code for the band edges and the permittivity, and pydefect 0.10.1 for the correction", "known_error": "Hydrogen's levels were 0.07 eV from measured ones on average in eight semiconductors; formation energies were 0.5 eV off for Schottky and Frenkel pairs, nearly all in halides, and a like calculation of neutral oxygen vacancies was 0.8 eV off."}, "notes": ["Charges from +1 to −1 were calculated, in a supercell of 48 atoms whose images lie 9.5 Å apart. There, at one mean-value k-point, away from Γ, VASP relaxed 14 defect structures with PBEsol, and then, with r²SCAN, the best at each charge that the defect held. A relaxation stops, often at its first step in the second functional, once it is predicted to gain under 4 meV more in the first or 8 meV in the second, and that gain is counted. One that runs out of steps may have up to 50 meV left. The size correction (after Kumagai and Oba) uses a static permittivity of 26 to 28 by axis.", "H₂ is taken as no richer than at 1000 K and 1 bar, and all else is at 0 K.", "Only its likeliest places were calculated, so a lower one may have been missed. Only the nearest neighbours are listed, so longer bonds may be left out."], "caution": "The crystal's structure or ground state is in some doubt; see the notes after the results.", "values": {"host_band_gap_eV": 1.27, "stable_charges": [1, -1], "transition_levels": [{"charges": "+1/-1", "above_valence_band_eV": 1.11, "below_conduction_band_eV": 0.16}], "formation_energy_with_fermi_level_at_valence_band_top_eV": {"+1": 1.0, "-1": 3.23}, "formation_energy_with_fermi_level_in_mid_gap_eV": 1.64, "growth_for_these_energies": {"favours_the_defect": "most", "chemical_potentials_from_elements_at_0_K_eV": {"H": -0.71}, "in_equilibrium_with": ["H₂ gas at 1000 K and 1 bar"]}}, "structure": {"cell": {"a": 6.383, "b": 6.344, "c": 6.442, "beta": 113.64}, "sites": [["Ir", "4e", 0.2153, 0.008, 0.204], ["Sb", "4e", 0.3459, 0.6276, 0.1301], ["As", "4e", 0.1524, 0.136, 0.8226]], "relaxed_in": "r²SCAN", "starting_structure": "a calculated one from the Alexandria database"}, "ground_state": {"method": "r²SCAN", "program": "our DFT code", "energy_above_hull_meV_per_atom": 0, "magnetic_order": "none"}, "notes_on_the_results": {"notes": ["Aligned by the mean electrostatic potential, HSE06's valence-band top lies 0.18 eV below r²SCAN's, and its conduction-band bottom 0.14 eV above r²SCAN's, whose gap is 0.95 eV with the supercell's settings. These values leave out spin–orbit coupling, which narrows the ground state's gap by 0.05 eV. Unless it is said below, a deep level stays put while those edges move, so its depth changes by that edge's shift.", "The level (+1/−1) takes more than one electron at once (negative U), and there the charge 0 lies 0.15 eV higher by a hydrogen-like estimate.", "At a charge of +1, it has 1 Ir at 1.59 Å. At a charge of −1, it has 1 As at 1.62 Å.", "The remaining notes are on the crystal's structure and ground state.", "Without spin–orbit coupling, a narrow gap in r²SCAN of a compound of Sb, Te, Hg or Tl can be too wide as well as too narrow."]}, "run_times": {"this_property": ["Our DFT code, r²SCAN single point (12 atoms, 40 k-points): 13 s on 4 vCPUs (AMD EPYC).", "Our DFT code, HSE06 single point with band energies (12 atoms, 72 k-points, bands at 5 k-points): 4.0 min on 16 vCPUs (AMD EPYC).", "Our DFT code, r²SCAN single point with band energies (12 atoms, 80 k-points, bands at 4 k-points): 13 s on 4 vCPUs (AMD EPYC).", "Our DFT code, r²SCAN DFPT Γ-point phonons, permittivity and Born charges with their ground state (12 atoms, 96 k-points, 490-point k-mesh for the density and further k-points of its own for the field's response): 3.8 min on 16 vCPUs (AMD EPYC).", "pydefect, finite-size charge corrections, 14 runs: 1 to 3 s each on 4 vCPUs (AMD EPYC), summing to 31 s.", "Its runs, timed or not, include those on the perfect crystal, and any on an element, but not those behind its hull of competing phases."]}}